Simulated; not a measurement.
{"formula": "AgAsSe3F6", "space_group": "C2/m", "property": "dielectric response", "method": {"name": "r²SCAN perturbation theory for the field, and r²SCAN+rVV10 finite displacements for the vibrations, at 0 K", "program": "dft", "known_error": "In our tests against measurements, in r²SCAN, electronic permittivities under 5, in transition metals' compounds, were typically 10% off (4 crystals), and static ones under 20 were 4% off (85, mostly measured at room temperature)."}, "notes": ["The indices and the reflectance, at normal incidence, hold well below the gap and above the vibrations, and the polarisability is by Clausius and Mossotti's relation. A single permittivity is a mean over directions, and the single index and the reflectance follow from the mean electronic permittivity. The principal indices are listed lowest first, and the birefringence is their spread.", "Tensors have x along a and y in the plane of a and b, and a Born tensor is that of the atom at its site's listed position, with a row for each direction of the field. An element's sites are numbered in the structure's order.", "The listed frequencies are harmonic, at Γ and transverse, with each degenerate set given once. Stability away from Γ wasn't calculated.", "The remaining notes are on the crystal's structure and ground state.", "r²SCAN+rVV10 puts Cu's and Ag's filled d levels too high, so such a compound's gap is typically 1 to 2 eV too narrow, and can close."], "values": {"static_permittivity": 7.18, "electronic_permittivity": 3.63, "ionic_permittivity": 3.55, "refractive_index": 1.9, "principal_refractive_indices": [1.796, 1.898, 2.014], "birefringence": 0.218, "reflectance_below_the_gap": 0.097, "electronic_polarisability_Å3_per_formula_unit": 20.5, "static_permittivity_tensor": [[8.18, 0, -0.17], [0, 6.98, 0], [-0.17, 0, 6.39]], "electronic_permittivity_tensor": [[4.04, 0, -0.08], [0, 3.23, 0], [-0.08, 0, 3.62]], "born_charges_e": [{"site": "Ag1", "mean": 1.01, "tensor": [[0.62, 0, -0.1], [0, 0.51, 0], [0.06, 0, 1.89]]}, {"site": "Ag2", "mean": 1.17, "tensor": [[1.04, 0, 0.25], [0, 1.21, 0], [0.18, 0, 1.24]]}, {"site": "As", "mean": 4.69, "tensor": [[4.53, 0, 0.23], [0, 5.19, 0], [-0.2, 0, 4.34]]}, {"site": "Se1", "mean": 0.3, "tensor": [[0.32, 0, -0.12], [0, 0.38, 0], [0.34, 0, 0.19]]}, {"site": "Se2", "mean": 0.27, "tensor": [[0.33, -0.26, 0.05], [-0.03, 0.43, -0.12], [-0.16, -0.16, 0.04]]}, {"site": "F1", "mean": -1.08, "tensor": [[-0.96, -0.19, -0.43], [-0.13, -1.07, -0.17], [-0.31, -0.1, -1.2]]}, {"site": "F2", "mean": -1.03, "tensor": [[-0.83, 0.1, 0.05], [0.25, -1.42, -0.25], [0.1, -0.18, -0.85]]}, {"site": "F3", "mean": -1.19, "tensor": [[-1.37, -0.5, 0.23], [-0.39, -1.16, 0.3], [0.23, 0.27, -1.03]]}], "infrared_active_frequencies_cm-1": [31, 35, 42, 45, 52, 64, 71, 78, 84, 86, 105, 116, 118, 139, 194, 211, 230, 238, 241, 254, 269, 352, 359, 360, 371, 378, 379, 554, 560, 649, 673, 682, 688], "permittivity_that_each_adds": [0.2, 0.75, 0.02, 0.19, 0.18, 0.2, 0.41, 0.39, 0.24, 0.18, 0.02, 0.0, 0.03, 0.01, 0.01, 0.0, 0.0, 0.0, 0.01, 0.0, 0.0, 0.0, 0.01, 0.01, 0.11, 0.16, 0.12, 0.02, 0.0, 0.04, 0.08, 0.08, 0.07], "other_optical_frequencies_cm-1": [32, 45, 59, 62, 67, 72, 81, 96, 99, 114, 132, 177, 226, 244, 245, 253, 254, 273, 355, 363, 365, 370, 386, 387, 543, 564, 655, 678, 691, 695], "highest_polar_longitudinal_frequency_cm-1": 716}, "structure": {"cell": {"a": 9.196, "b": 15.287, "c": 5.228, "beta": 92.59}, "sites": [["Ag", "2a", 0, 0, 0], ["Ag", "2d", 0, 0.5, 0.5], ["As", "4g", 0, 0.3244, 0], ["Se", "4i", 0.2249, 0, 0.6195], ["Se", "8j", 0.1099, 0.1184, 0.3949], ["F", "8j", 0.099, 0.3278, 0.2906], ["F", "8j", 0.1123, 0.2445, 0.8837], ["F", "8j", 0.1148, 0.4066, 0.887]], "relaxed_in": "r²SCAN+rVV10", "starting_structure": "a measured one from the Crystallography Open Database"}, "ground_state": {"method": "r²SCAN+rVV10", "program": "dft", "energy_above_hull_meV_per_atom": 0, "magnetic_order": "none"}, "notes_on_the_results": {"notes": ["Light that passes straight through the layers has indices of 1.898 and 2.014, which differ by 0.116.", "For a field straight across the layers the static permittivity is 6.98. Of the 3.55 that the ions add to the mean permittivity, 0.75 comes from the vibration at 35 cm⁻¹ (kinetic energy 62% Ag and 24% F), 0.41 from that at 71 cm⁻¹ (64% F, 12% Ag, 12% As and 11% Se) and 0.39 from that at 78 cm⁻¹ (47% F, 36% Se and 16% As). The lowest vibration that adds 0.1 or more is at 31 cm⁻¹ (91% Ag), and adds 0.20. The polar vibrations' mean frequency, weighted by what each adds and taken over inverse squares, is 53 cm⁻¹.", "The lowest optical vibration's kinetic energy is 91% Ag, and the highest one's 77% F and 23% As.", "The structure's symmetry forbids piezoelectricity."]}, "run_times": {"this_property": ["r²SCAN+rVV10 finite-difference Γ-point phonons with their ground state (22 atoms, 45 k-points): 4.2 min on 16 vCPUs (AMD EPYC).", "r²SCAN DFPT permittivity and Born charges with their ground state (22 atoms, 45 k-points, further k-points of its own for the field's response): 77 s on 16 vCPUs (AMD EPYC).", "Together these used 87 vCPU-minutes."]}}